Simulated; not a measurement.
{"formula": "Sr2ScSbO6", "space_group": "P2_1/c", "property": "point defect", "of": {"defect": "Sr vacancy"}, "method": {"name": "HSE06 supercell at one k-point, with the atoms held where r²SCAN left them after a search in PBEsol, and corrected for its size", "program": "VASP 6.6.1, with our DFT code for the band gap and the permittivities, and pydefect 0.10.1 for the correction", "known_error": "This sort of defect wasn't checked systematically, but donors' levels deeper than 0.1 eV were 0.3 eV from measured ones on average, and anion vacancies' 0.5 eV; it binds localised holes less deeply than our study in r²SCAN, by up to 2 eV in the widest gaps."}, "notes": ["Charges from +2 to −2 were calculated, in a supercell of 80 atoms whose images lie 11.4 Å apart. There, at one mean-value k-point, away from Γ, VASP relaxed 54 defect structures with PBEsol, and then, with r²SCAN, the best at each charge that the defect held. A relaxation stops, often at its first step in the second functional, once it is predicted to gain under 4 meV more in the first or 8 meV in the second, and that gain is counted. One that runs out of steps may have up to 50 meV left. The size correction (after Kumagai and Oba) uses a static permittivity of 18 to 21 by axis.", "Only the nearest neighbours are listed, so longer bonds may be left out.", "The remaining notes are on the crystal's structure and ground state.", "The gap in r²SCAN is typically 20 to 30% too narrow, by our tests."], "caution": "Some of these results are doubtful; see the notes after them.", "structure": {"cell": {"a": 5.7, "b": 5.689, "c": 9.848, "beta": 125.3}, "sites": [["Sr", "4e", 0.254, 0.0167, 0.7503], ["Sc", "2a", 0, 0, 0], ["Sb", "2d", 0.5, 0, 0.5], ["O", "4e", 0.2001, 0.0074, 0.2568], ["O", "4e", 0.2641, 0.7212, 0.0296], ["O", "4e", 0.3098, 0.2333, 0.0297]], "relaxed_in": "r²SCAN", "starting_structure": "a calculated one from the Materials Project"}, "values": {"host_band_gap_eV": 5.71, "stable_charges": [2, 1, -2], "further_charges_may_be_stable": true, "transition_levels": [{"charges": "+2/+1", "above_valence_band_eV": 0.39, "below_conduction_band_eV": 5.32}, {"charges": "+1/-2", "above_valence_band_eV": 0.9, "below_conduction_band_eV": 4.81}]}, "ground_state": {"method": "r²SCAN", "program": "our DFT code", "energy_above_hull_meV_per_atom": 0, "magnetic_order": "none"}, "notes_on_the_results": {"notes": ["VASP then ran HSE06 on five of the defect's structures and on the perfect cell, with the atoms held. Those are the states that were stable in r²SCAN or might become so, and the hybrid hasn't tested any other charge. The valence-band top is the perfect cell's highest level, moved by r²SCAN's step from its k-point to the true top, and the gap of 5.7 eV is HSE06's by our DFT code. These values leave out spin–orbit coupling, which hardly changes the ground state's gap.", "As the Fermi level rises through the gap, the defect's charge goes from +2 to +1, then −2. (+2/+1) lies 0.39 eV above the valence-band top and 5.32 eV below the conduction-band bottom. (+1/−2) lies 0.90 eV above the valence-band top and 4.81 eV below the conduction-band bottom. It takes more than one electron at once (negative U), and there the charge 0 lies 0.56 eV higher and −1 lies 0.06 eV higher.", "Counting from the valence-band top, the study from r²SCAN's energies, in the same gap, has (+2/+1) at 0.35 eV; (+1/−1) unsettled at 0.63 eV; (−1/−2) at 1.23 eV. That study's energy at a charge of −1 isn't plain r²SCAN's, whose self-interaction tends to spread a carrier. The trapped hole's energy is taken from its orbital, as calculated in the same structure without that carrier. Not all of that study's levels are settled.", "At a charge of −2, its 9 nearest O (at first 2.55 to 3.00 Å away) move about 0.15 Å outwards. At a charge of +1, with one unpaired electron and 93% of the atoms' spin on two O, one O atom nearby moves 1.1 Å towards the site, and then has 1 O at 1.34 Å, while one other O atom moves 1.1 Å towards the site. At a charge of +2, one O atom nearby moves 2.3 Å towards the site, and then has 2 O at 1.48 Å.", "At a charge of +2, HSE06 leaves a force of 1.3 eV/Å, net of any in the perfect cell, on an atom, so that state might gain up to some tenths of an eV by relaxing. With self-interaction taken out, the study in r²SCAN traps a hole 1.23 eV from the valence-band top, at a charge of −1. Methods can differ by half an eV or more on such a carrier, even on one structure.", "At a charge of 0 at least one starting structure didn't settle, or rearranged the whole cell, and is left out. At a charge of 0 or above, the vacancy's holes can bond the anions around it in many ways. So further starting structures brought those anions together, or moved one towards the empty site. The most promising new structures, if any, were also relaxed in r²SCAN, and count where it finds them clearly lower. A still lower one isn't ruled out.", "In the study in r²SCAN, the last hole at a charge of +2 is bound hardly more deeply, if at all, than one that traps itself in the perfect crystal, which gains 0.47 eV with its self-interaction avoided. So it may belong or pass to the host, and that charge may not be stable. HSE06 often makes so wide a gap too narrow, by a few tenths of an eV or, in the widest, by over 2 eV, so levels may lie further from one edge or both than is given, and one just inside the true gap may be missed."]}, "run_times": {"this_property": ["Our DFT code, r²SCAN single point (20 atoms, 36 k-points): 11 s on 4 vCPUs (Intel Xeon 6975P-C).", "Our DFT code, HSE06 single point with band energies (20 atoms, 24 k-points, bands at 3 k-points): 95 s on 16 vCPUs (Intel Xeon).", "Our DFT code, r²SCAN single point with band energies (20 atoms, 80 k-points, bands at 4 k-points): 30 s on 4 vCPUs (Intel Xeon).", "Our DFT code, r²SCAN DFPT Γ-point phonons, permittivity and Born charges with their ground state (20 atoms, 36 k-points, further k-points of its own for the field's response): 43 s on 16 vCPUs (AMD EPYC).", "pydefect, finite-size charge corrections, 45 runs: 2 to 4 s each on 4 vCPUs, summing to 1.8 min.", "Its runs, timed or not, include those on the perfect crystal, and the semilocal search for the defect's structures."]}}